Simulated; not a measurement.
{"formula": "Sc3Al5O12", "space_group": "Ia-3d", "property": "orbital make-up of the electronic states", "method": {"name": "r²SCAN, with Löwdin's projections of the states", "program": "our DFT code", "known_error": "In our tests on 61 crystals, our DFT code and VASP agreed within 0.05 eV on a centre and 1 point on a share nine times in ten, but another choice of orbitals often changes a share by 10 to 60% of itself, and typically moves a centre by 0.1 eV, or by 0.3 for an early metal's d and 0.7 for a metal's p."}, "notes": ["Our DFT code projects the states on free atoms' orbitals, made orthogonal by Löwdin's method, and our own script averages over energy, so counts and shares are approximate.", "A shell's centre is the mean energy of the middle 80% of its filled states, over all its element's atoms, and its marks are the means around their 10% and 90% points. Its count includes its share of the bonds, so a formally empty shell has one too.", "What a shell has below the lowest energy that is counted, as in the 2s bands of N, O and F, is left out, so its count can be short.", "Energies are from the valence-band top, and states are counted down to −12 eV. A shell may have gaps between its marks, so its centre is a mean and needn't be a level. Weight in a distant band can pull a mark far out, and the centre too.", "The shares of the highest filled and the lowest empty state are means over any states that are degenerate with them. Those within 0.3 eV can differ, since a flatter band nearby can outweigh that state.", "The rest of the states lies in shells that aren't named, such as most elements' outer s, or in no orbital, as between the atoms. Most metals' empty p shells aren't projected on, so their neighbours' counts and shares take in part of that weight.", "The d shell of Sc is wide enough to take in part of the neighbours' states, so its weight in the filled states can be too high.", "The remaining notes are on the crystal's structure and ground state.", "The gap in r²SCAN is typically 20 to 30% too narrow, by our tests."], "structure": {"cell": {"a": 11.671}, "sites": [["Sc", "24c", 0.125, 0, 0.25], ["Al", "16a", 0, 0, 0], ["Al", "24d", 0.375, 0, 0.25], ["O", "96h", 0.0273, 0.0547, 0.6508]], "relaxed_in": "r²SCAN", "starting_structure": "a calculated one from the Alexandria database"}, "values": {"filled_shells": {"Sc 3d": {"electrons_per_atom": 1.1, "centre_eV": -2.18, "lower_mark_eV": -4.5, "upper_mark_eV": -0.5}, "Al 3p": {"electrons_per_atom": 0.7, "centre_eV": -3.26, "lower_mark_eV": -4.8, "upper_mark_eV": -1.3}, "O 2p": {"electrons_per_atom": 5.1, "centre_eV": -2.02, "lower_mark_eV": -4.4, "upper_mark_eV": -0.4}}, "shares_within_0.3_eV_of_the_valence_band_top_percent": {"O 2p": 94, "Sc 3d": 3, "Al 3p": 1, "the rest": 2}, "shares_within_0.3_eV_of_the_conduction_band_bottom_percent": {"Sc 3d": 88, "O 2p": 7, "Al 3p": 1, "the rest": 3}, "shares_of_the_highest_filled_state_percent": {"O 2p": 93, "Sc 3d": 5, "Al 3p": 1, "the rest": 2}, "shares_of_the_lowest_empty_state_percent": {"Sc 3d": 87, "O 2p": 7, "Al 3p": 3, "the rest": 3}}, "ground_state": {"method": "r²SCAN", "program": "our DFT code", "energy_above_hull_meV_per_atom": 27, "magnetic_order": "none"}, "run_times": {"this_property": ["Our DFT code, r²SCAN single point with density of states (80 atoms, 3×3×3 k-mesh, 7×7×7 k-mesh for the density of states): 92 s on 16 vCPUs (AMD EPYC)."]}}